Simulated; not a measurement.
{"material": "amorphous Y₉₀Hf₁₀ oxide", "family": "amorphous high-κ oxides", "design": {"base": "Y", "second": "Hf", "second_percent": 10, "third": null, "third_percent": 0, "fourth": null, "fourth_percent": 0, "nitrogen": 0}, "nominal_atomic_percent": {"Hf": 3.92, "O": 60.78, "Y": 35.29}, "method": "One cell of this glass, which learned potentials quenched from the melt and DFT then relaxed. One cell's values scatter about the glass's. Springs kept the hot anions from pairing. So fast a quench leaves more disorder than a real glass has, and the composition may really crystallise or unmix. VASP then calculated the cells in r²SCAN+rVV10 at one k-point, without spin. A cell counts as relaxed if no force is over 0.15 eV/Å. A learned potential proposes how the ions follow a strain or a field, and directions in which it slides are pinned. That can leave one cell's modulus a fifth too high. The moduli are Voigt's averages, an upper bound. Neighbours are counted within 1.32 times the cation's usual distance to its three nearest anions, and their means are over the cations. The mean bond length averages each kind of bond's median. The formation energy is from the elements' crystals and molecules, whose runs had their own cutoff and k-meshes, with no correction. The electrons' responses are plain r²SCAN's. The spectrum is of independent electrons on a finer mesh, with the empty bands raised by HSE06's shift. Tauc's line is fitted where α is 30,000 to 200,000 per cm, and no gap is given where it ends well below the cells' lowest transitions. The index is at 633 nm, from ε∞ in a finite field, with that spectrum's dispersion.", "check_against_measurements": {"summary": "Against measurements on dense films and bulk glasses of oxides and oxynitrides, this method's mean error, and its root-mean-square error in a change, were: density 1% low and 5% (45 cases); Young's modulus 18% low and 21% (29 cases); index 1% high and 3% (34 cases); dielectric constant κ 3% low and 37% (76 cases); Tauc gap 13% low and 23% (31 cases, and 1 with no value). Over amorphous materials of all sorts, they were 1% high and 2% for 50 bond lengths, and 1% high and 13% for 53 coordination numbers. No formation energy or thermal conductivity was compared.", "properties": {"density": {"bar": "met", "least_change_taken_as_resolved": "12%"}, "Young's modulus": {"bar": "missed, with an error in a change of 21% (23% among films), against a bar of 11% and 64% for predicting no change", "least_change_taken_as_resolved": "26%"}, "refractive index": {"bar": "missed, with an error in a change of 4.1% among films, against a bar of 3.5% and 19% for predicting no change", "least_change_taken_as_resolved": "7%"}, "dielectric constant κ": {"bar": "missed, with an error in a change of 37% (45% among films), against a bar of 15% and 90% for predicting no change", "least_change_taken_as_resolved": "57%"}, "Tauc gap": {"bar": "missed, with an error in a change of 23%, against a bar of 9% and 39% for predicting no change", "least_change_taken_as_resolved": "26%"}, "mean bond length": {"bar": "missed, with an error in a change of 2.7% among films, against a bar of 2% and 22% for predicting no change", "least_change_taken_as_resolved": "4%"}, "mean coordination number": {"bar": "missed, with an error in a change of 13% (15% among films), against a bar of 10% and 69% for predicting no change", "least_change_taken_as_resolved": "17%"}}}, "atoms_in_the_cell": {"Hf": 4, "O": 62, "Y": 36}, "density_g_per_cm3": 5.471, "youngs_modulus_gpa": 100.037, "mean_coordination": 5.9, "mean_bond_length_angstrom": 2.25, "formation_energy_ev_per_atom": -3.825, "static_dielectric_constant": 18.287, "refractive_index": 1.984, "tauc_gap_ev": 5.257, "bulk_modulus_gpa": 114.79, "shear_modulus_gpa": 36.921, "electronic_dielectric_constant": 3.823, "hse06_gap_between_levels_at_gamma_ev": 5.041, "failures": [], "structure_from_the_learned_potential": {"cubic_cell_side_angstrom": 11.433, "positions_angstrom": {"Hf": [[1.377, 5.657, 8.685], [6.925, 6.691, 2.244], [4.609, 2.954, 5.125], [7.792, 4.425, 4.526]], "O": [[5.433, 10.416, 9.048], [5.014, 1.619, 9.735], [5.779, 7.766, 8.155], [3.159, 5.0, 2.129], [3.477, 5.501, 8.413], [10.793, 9.8, 1.281], [9.154, 3.803, 5.975], [0.628, 1.001, 6.13], [10.144, 1.45, 0.505], [2.586, 1.199, 8.711], [0.688, 3.571, 1.219], [2.113, 9.467, 9.24], [6.388, 5.04, 8.711], [0.819, 4.347, 7.117], [2.167, 1.056, 2.532], [8.16, 11.094, 9.314], [10.722, 5.976, 9.049], [9.974, 8.889, 3.905], [7.243, 8.393, 3.528], [3.724, 3.522, 11.232], [2.173, 8.639, 1.491], [7.22, 5.885, 5.931], [9.217, 0.784, 5.975], [9.945, 6.494, 6.36], [10.726, 0.889, 9.12], [6.233, 5.022, 3.197], [9.033, 9.14, 6.674], [4.211, 2.817, 7.169], [4.367, 2.723, 3.057], [2.568, 2.474, 5.015], [1.67, 6.785, 10.376], [4.15, 4.916, 5.267], [6.748, 1.264, 7.429], [10.273, 0.651, 3.372], [1.541, 7.031, 4.31], [3.096, 10.532, 6.617], [8.39, 7.331, 9.15], [1.237, 11.34, 11.108], [4.537, 11.266, 0.544], [6.305, 5.65, 0.583], [1.144, 7.059, 7.192], [11.283, 6.676, 1.381], [8.089, 11.011, 0.636], [8.136, 7.723, 0.886], [0.255, 9.635, 6.979], [1.147, 9.952, 4.313], [4.918, 8.146, 10.922], [9.623, 4.716, 0.157], [6.622, 2.842, 4.896], [1.257, 3.941, 9.837], [0.242, 4.045, 4.004], [7.172, 11.42, 3.221], [6.438, 1.994, 1.124], [8.691, 6.005, 3.375], [5.046, 7.573, 2.628], [4.141, 7.723, 5.574], [10.617, 8.918, 10.01], [6.416, 10.118, 6.166], [8.983, 3.24, 3.239], [4.791, 0.848, 5.087], [9.124, 3.346, 8.971], [4.138, 10.306, 3.272]], "Y": [[1.92, 2.581, 7.102], [4.693, 0.543, 7.636], [10.575, 10.538, 5.341], [2.038, 8.665, 5.986], [2.089, 3.197, 2.963], [8.825, 1.445, 8.041], [10.527, 8.01, 7.947], [5.139, 0.727, 2.563], [5.266, 3.923, 1.435], [2.015, 5.039, 0.255], [10.695, 3.124, 10.484], [3.617, 6.347, 3.766], [8.619, 9.559, 2.19], [10.391, 4.771, 2.161], [6.533, 6.781, 10.155], [10.423, 2.34, 4.87], [8.448, 1.471, 1.96], [5.158, 6.087, 6.909], [4.18, 9.135, 1.315], [3.08, 1.255, 10.872], [8.598, 7.637, 5.112], [1.112, 8.929, 11.045], [7.098, 0.662, 5.38], [5.414, 9.178, 4.548], [8.714, 5.141, 7.839], [9.872, 6.822, 10.992], [0.303, 0.364, 1.694], [7.302, 9.445, 8.025], [0.288, 5.644, 5.556], [9.864, 10.948, 10.677], [4.706, 3.715, 9.155], [2.567, 0.195, 4.665], [4.091, 8.755, 9.077], [1.049, 11.142, 8.352], [6.375, 0.248, 10.691], [0.45, 8.332, 2.805]]}}, "structure_relaxed_by_dft": {"cubic_cell_side_angstrom": 11.42, "positions_angstrom": {"Hf": [[1.364, 5.637, 8.669], [6.928, 6.687, 2.237], [4.584, 2.956, 5.124], [7.78, 4.418, 4.518]], "O": [[5.426, 10.399, 9.043], [4.999, 1.619, 9.728], [5.804, 7.753, 8.137], [3.149, 5.001, 2.127], [3.476, 5.501, 8.427], [10.795, 9.784, 1.278], [9.135, 3.794, 5.971], [0.62, 0.992, 6.13], [10.123, 1.445, 0.511], [2.588, 1.189, 8.701], [0.687, 3.55, 1.204], [2.127, 9.453, 9.24], [6.385, 5.04, 8.692], [0.799, 4.335, 7.1], [2.179, 1.058, 2.527], [8.152, 11.096, 9.311], [10.707, 5.951, 9.026], [9.968, 8.868, 3.907], [7.244, 8.378, 3.519], [3.718, 3.51, 11.234], [2.178, 8.606, 1.492], [7.211, 5.881, 5.918], [9.2, 0.785, 5.965], [9.943, 6.49, 6.346], [10.723, 0.907, 9.112], [6.215, 5.035, 3.2], [9.03, 9.137, 6.67], [4.206, 2.828, 7.167], [4.355, 2.733, 3.056], [2.551, 2.467, 5.017], [1.597, 6.765, 10.37], [4.132, 4.919, 5.249], [6.74, 1.251, 7.428], [10.262, 0.641, 3.366], [1.549, 7.033, 4.31], [3.096, 10.518, 6.613], [8.4, 7.308, 9.136], [1.221, 11.33, 11.086], [4.526, 11.256, 0.542], [6.279, 5.655, 0.58], [1.159, 7.045, 7.189], [11.261, 6.665, 1.402], [8.079, 10.989, 0.641], [8.134, 7.716, 0.873], [0.265, 9.614, 6.968], [1.147, 9.941, 4.304], [4.889, 8.131, 10.888], [9.616, 4.717, 0.156], [6.597, 2.846, 4.896], [1.276, 3.906, 9.806], [0.235, 4.043, 3.99], [7.141, 11.396, 3.218], [6.427, 1.994, 1.126], [8.684, 5.99, 3.366], [5.053, 7.583, 2.604], [4.151, 7.721, 5.566], [10.615, 8.922, 9.988], [6.412, 10.112, 6.156], [8.963, 3.226, 3.241], [4.778, 0.852, 5.086], [9.114, 3.345, 8.972], [4.115, 10.294, 3.267]], "Y": [[1.909, 2.574, 7.112], [4.681, 0.539, 7.628], [10.564, 10.53, 5.339], [2.042, 8.654, 5.975], [2.083, 3.2, 2.96], [8.816, 1.453, 8.032], [10.52, 7.999, 7.938], [5.109, 0.735, 2.558], [5.263, 3.926, 1.436], [2.015, 5.025, 0.25], [10.686, 3.104, 10.473], [3.628, 6.362, 3.747], [8.63, 9.541, 2.189], [10.368, 4.76, 2.165], [6.532, 6.781, 10.145], [10.415, 2.339, 4.876], [8.433, 1.457, 1.964], [5.159, 6.069, 6.897], [4.176, 9.132, 1.3], [3.065, 1.265, 10.86], [8.584, 7.628, 5.118], [1.114, 8.912, 11.037], [7.082, 0.672, 5.369], [5.415, 9.18, 4.533], [8.708, 5.14, 7.837], [9.885, 6.808, 10.977], [0.313, 0.368, 1.689], [7.295, 9.453, 8.018], [0.299, 5.643, 5.538], [9.86, 10.939, 10.668], [4.711, 3.71, 9.157], [2.563, 0.192, 4.66], [4.09, 8.728, 9.024], [1.046, 11.118, 8.354], [6.364, 0.252, 10.682], [0.452, 8.319, 2.812]]}}, "run_times": ["melt and quench on the learned potential PET-MAD-S 1.6 (with VASP's single points, to correct its pressure), 6 runs (102 atoms): 4,256 to 16,607 s each on 4 vCPUs (AMD EPYC, Intel Xeon).", "r²SCAN+rVV10 relaxation in VASP, 6 runs (102 atoms): 370 to 837 s each on 16 vCPUs (AMD EPYC, Intel Xeon).", "r²SCAN response to a field in VASP, 4 runs (102 atoms): 1,339 to 5,461 s each on 16 vCPUs (AMD EPYC, Intel Xeon).", "r²SCAN+rVV10 force constants in VASP, 4 runs (102 atoms): 594 to 1,778 s each on 16 vCPUs (AMD EPYC, Intel Xeon).", "r²SCAN+rVV10 elastic constants in VASP, 6 runs (102 atoms): 1,023 to 2,069 s each on 16 vCPUs (AMD EPYC, Intel Xeon).", "HSE06 levels in VASP, 4 runs (102 atoms): 401 to 761 s each on 16 vCPUs (AMD EPYC).", "r²SCAN optical spectrum in VASP, 4 runs (102 atoms): 797 to 1,110 s each on 16 vCPUs (AMD EPYC, Intel Xeon)."]}